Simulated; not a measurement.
{"formula": "Eu2FeH6", "space_group": "Fm-3m", "property": "electric field gradients and quadrupole couplings", "method": {"name": "r²SCAN", "program": "dft", "known_error": "In our tests on 74 crystals, none a known magnet or with a U, 83 quadrupole couplings lay typically 10% from the measured ones, but small ones can be far off, and in four salts with nearly degenerate d orbitals Fe's Mössbauer splittings were mostly 1.6 to 3 times too large."}, "notes": ["The gradients are for atoms at rest. Vzz is the tensor's principal value of largest size. A coupling is the size of eQVzz/h, for the isotope's tabulated quadrupole moment Q (Stone, IAEA, INDC(NDS)-0833, 2021).", "Spin–orbit coupling is left out, which can move the gradients at and beside Eu. In our tests it moved some heavy elements' by next to nothing, and Bi's in Bi₂Se₃ by over half.", "The gradients are those of the magnetic state, whose order, uneven filling of the orbitals or slight distortion can give a site a gradient or an asymmetry that the structure's symmetry forbids. Where it makes a site's atoms differ, the largest is given. An NQR line leaves out the hyperfine field of that order, which would split it.", "Our tests had no ²H.", "The remaining notes are on the crystal's structure and ground state.", "r²SCAN can make the volume of a compound of divalent Eu 5% too small.", "r²SCAN puts europium's filled 4f states too high, so the real gap may be much wider than r²SCAN's.", "r²SCAN can choose the wrong magnetic order, or give one to a crystal that really has none."], "structure": {"cell": {"a": 7.264}, "sites": [["Eu", "8c", 0.25, 0.25, 0.25], ["Fe", "4a", 0, 0, 0], ["H", "24e", 0.2225, 0, 0]], "relaxed_in": "r²SCAN", "starting_structure": "a calculated one from the Materials Project"}, "values": {"sites": {"Eu": {"Vzz_1e21_V_per_m2": 0.0}, "Fe": {"Vzz_1e21_V_per_m2": 0.0}, "H": {"Vzz_1e21_V_per_m2": 0.73, "asymmetry": 0.0, "Vzz_axis": "along ⟨100⟩ (towards a neighbouring Fe)", "isotope": "2H", "quadrupole_coupling_size_MHz": 0.05, "highest_NQR_line_MHz": 0.038}}}, "ground_state": {"method": "r²SCAN", "program": "dft", "energy_above_hull_meV_per_atom": 0, "magnetic_order": "ferromagnetic"}, "notes_on_the_results": {"notes": ["Among the atoms of H, Vzz lies along 3 different directions."]}, "run_times": {"this_property": ["r²SCAN single point with electric field gradients (9 atoms, 8×8×8 k-mesh, spin-polarised): 13 s on 4 vCPUs (AMD EPYC)."]}}